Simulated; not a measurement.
{"formula": "Si", "space_group": "Fd-3m", "property": "point defect", "of": {"defect": "interstitial Fe"}, "method": {"name": "r²SCAN supercell at one k-point, searched from several starting structures in PBEsol, corrected for its size, and set against HSE06's band edges", "program": "VASP 6.6.1, with our DFT code for the band edges and the permittivity, and pydefect 0.10.1 for the correction", "known_error": "Twenty-nine levels of Ti to Cu, nearly all in tetrahedral semiconductors, were 0.2 eV from measured ones on average, but both in gaps of over 3.5 eV were 0.8 too high; formation energies were 0.5 eV off for Schottky and Frenkel pairs, nearly all in halides, and a like calculation of neutral oxygen vacancies was 0.8 eV off."}, "notes": ["Where Fe has a partly filled d or f shell, its levels are less sure, since r²SCAN misplaces such a shell."], "caution": "Some of these results are doubtful; see the notes after them.", "structure": {"origin_choice": 2, "cell": {"a": 5.444}, "sites": [["Si", "8a", 0.125, 0.125, 0.125]], "relaxed_in": "r²SCAN", "starting_structure": "a measured one from the Crystallography Open Database"}, "values": {"host_band_gap_eV": 1.15, "stable_charges": [1, 0], "transition_levels": [{"charges": "+1/0", "above_valence_band_eV": 0.47, "below_conduction_band_eV": 0.68}], "formation_energy_with_fermi_level_at_valence_band_top_eV": {"+2": 2.1, "+1": 1.91, "0": 2.37, "-1": 3.96}, "formation_energy_with_fermi_level_in_mid_gap_eV": 2.37, "growth_for_these_energies": {"favours_the_defect": "most", "chemical_potentials_from_elements_at_0_K_eV": {"Fe": -0.85}, "in_equilibrium_with": ["solid FeSi₂ from the Materials Project"]}, "unpaired_electrons": {"+1": 3, "0": 2}, "capture_of_a_carrier": {"charge_before": 1, "captures": "electron", "zero_phonon_line_eV": 0.68, "relaxation_energy_eV": 0.09, "mean_phonon_energy_meV": 37, "huang_rhys_factor": 2.6, "classical_barrier_to_nonradiative_capture_eV": 0.91, "emission_peak_if_radiative_eV": 0.59, "emission_width_at_300_K_eV": 0.18}}, "measured": ["Measured on Si (Fd-3m): defect level above the valence band 0.38 eV (for Fe, donor (0/+), interstitial).", "Measured on Si (Fd-3m): defect level above the valence band 0.375 eV (for Fe, deep donor, (0/+), tetrahedral interstitial, EPR).", "Measured on Si (Fd-3m): defect level above the valence band 0.38 eV (single crystal, for Fe, interstitial, donor (+/0)).", "Measured on Si (Fd-3m): defect level below the conduction band 0.78873 eV (single crystal, for Fe, donor, neutral interstitial Fe, 0/+, lowest of three series (Fe+ core in ground level), transmission and photothermal ionization).", "Measured on Si (Fd-3m): defect level below the conduction band 0.8 eV (for Fe, donor (+/0), interstitial)."], "ground_state": {"method": "r²SCAN", "program": "our DFT code", "energy_above_hull_meV_per_atom": 0, "magnetic_order": "none"}, "notes_on_the_results": {"notes": ["Charges from +4 to −2 were calculated, in a supercell of 54 atoms whose images lie 11.5 Å apart. There, at one mean-value k-point, away from Γ, VASP relaxed 26 defect structures with PBEsol, and then, with r²SCAN, the best at each charge that the defect held. A relaxation stops, often at its first step in the second functional, once it is predicted to gain under 4 meV more in the first or 8 meV in the second, and that gain is counted. One that runs out of steps may have up to 50 meV left. The size correction (after Kumagai and Oba) uses a static permittivity of 11.7.", "Aligned by the mean electrostatic potential, HSE06's valence-band top lies 0.27 eV below r²SCAN's, and its conduction-band bottom 0.09 eV above r²SCAN's, whose gap is 0.79 eV with the supercell's settings. Unless it is said below, a deep level stays put while those edges move, so its depth changes by that edge's shift.", "With r²SCAN, VASP also ran the states that are stable or nearly so in a larger supercell, of 128 atoms whose images lie 15.4 Å apart, but at a charge of +2, a carrier that was held in the first cell didn't stay localised there. So they all keep the first cell's energies, of which that state's is less sure than usual.", "No negative state was found to be stable in the gap (though the crossing (0/−1) lies only 0.44 eV inside the conduction band).", "At a charge of +1, with three unpaired electrons and 90% of the atoms' spin on one Fe, it has 10 Si at 2.39 to 2.81 Å. At a charge of 0, with two unpaired electrons and 90% of the atoms' spin on one Fe, it has 10 Si at 2.37 to 2.75 Å.", "From its element at 0 K, whatever else that would form, it costs 0.85 eV less.", "At a charge of +1 the defect can capture an electron from the conduction-band bottom, which frees 0.68 eV. The atoms then move, by 1.1 amu^½ Å in mass-weighted distance, and give 0.09 eV to phonons, so the emission peaks at 0.59 eV. By the forces that set off that motion, the phonons' mean energy is 37 meV, and so the Huang–Rhys factor is 2.6. That makes the band 0.14 eV wide at half its height in the cold, and 0.18 eV at 300 K. The two states' parabolas cross 0.91 eV up, which is the classical barrier to capture without light. Any error in HSE06's gap passes into these energies. Stiff modes rule the phonons' mean energy, so the Huang–Rhys factor is a lower bound. This isn't the light of a transition within Fe's own d or f shells, which wasn't calculated. In our tests in GaN, this method's emission peaks were 0.15 to 0.9 eV too low.", "These numbers aren't settled, and are only for information. With the Fermi level at the valence-band top, the formation energy came out at 4.86 eV at a charge of +4.", "With the Fermi level at the valence-band top, the formation energy is 3.02 eV at a charge of +3 and 6.08 eV at −2. By these runs those charges are never stable, and in a larger cell the defect may not keep them.", "At a charge of −1, where it isn't stable, the last carriers may be the band's own, which only so small a cell holds near the defect. Only the nearest neighbours are listed, so longer bonds may be left out.", "The remaining notes are on the crystal's structure and ground state.", "At its size, the gap in r²SCAN is typically 20 to 40% too narrow, by our tests, and can be under half the real one."]}, "run_times": {"this_property": ["Our DFT code, r²SCAN single point (2 atoms, 6×6×6 k-mesh): 5 s on 4 vCPUs (Intel Xeon).", "Our DFT code, HSE06 single point with band energies (2 atoms, 7×7×7 k-mesh, bands at 3 k-points): 4 s on 16 vCPUs (Intel Xeon).", "Our DFT code, r²SCAN single point with band energies (2 atoms, 432 k-points, bands at 4 k-points): 5 s on 4 vCPUs (Intel Xeon).", "Our DFT code, r²SCAN DFPT Γ-point phonons, permittivity and Born charges with their ground state (2 atoms, 7×7×7 k-mesh, 12×12×12 k-mesh for the density and further k-points of its own for the field's response): 14 s on 4 vCPUs (Intel Xeon).", "pydefect, finite-size charge corrections, 31 runs: 2 to 3 s each on 4 vCPUs, summing to 65 s.", "Its runs, timed or not, include those on the perfect crystal, and any on an element, but not those behind its hull of competing phases."]}}